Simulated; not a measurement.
{"formula": "TaIrSn", "space_group": "F-43m", "property": "orbital make-up of the electronic states", "method": {"name": "r²SCAN, with Löwdin's projections of the states", "program": "our DFT code", "known_error": "In our tests on 61 crystals, our DFT code and VASP agreed within 0.05 eV on a centre and 1 point on a share nine times in ten, but another choice of orbitals often changes a share by 10 to 60% of itself, and typically moves a centre by 0.1 eV, or by 0.3 for an early metal's d and 0.7 for a metal's p."}, "notes": ["Our DFT code projects the states on free atoms' orbitals, made orthogonal by Löwdin's method, and our own script averages over energy, so counts and shares are approximate.", "A shell's centre is the mean energy of the middle 80% of its filled states, over all its element's atoms, and its marks are the means around their 10% and 90% points. Its count includes its share of the bonds, so a formally empty shell has one too.", "Energies are from the valence-band top, and states are counted down to −12 eV, or −17 for Ta 5d, Sn 5s and Sn 5p. A shell may have gaps between its marks, so its centre is a mean and needn't be a level. Weight in a distant band can pull a mark far out, and the centre too.", "The shares of the highest filled and the lowest empty state are means over any states that are degenerate with them. Those within 0.3 eV can differ, since a flatter band nearby can outweigh that state.", "The rest of the states lies in shells that aren't named, such as most elements' outer s, or in no orbital, as between the atoms. Most metals' empty p shells aren't projected on, so their neighbours' counts and shares take in part of that weight.", "These states are calculated without spin–orbit coupling, which would split Ir 5d, Sn 5p and Ta 5d.", "The remaining notes are on the crystal's structure and ground state.", "In an intermetallic compound, boride, carbide or silicide of a transition metal, the gap in r²SCAN can be too wide as well as too narrow."], "values": {"filled_shells": {"Ta 5d": {"electrons_per_atom": 3.8, "centre_eV": -2.11, "lower_mark_eV": -5.3, "upper_mark_eV": -0.4}, "Ir 5d": {"electrons_per_atom": 8.0, "centre_eV": -3.05, "lower_mark_eV": -4.6, "upper_mark_eV": -1.4}, "Sn 5s": {"electrons_per_atom": 1.3, "centre_eV": -7.81, "lower_mark_eV": -9.3, "upper_mark_eV": -3.0}, "Sn 5p": {"electrons_per_atom": 3.0, "centre_eV": -2.97, "lower_mark_eV": -5.4, "upper_mark_eV": -0.5}}, "shares_within_0.3_eV_of_the_valence_band_top_percent": {"Ta 5d": 50, "Ir 5d": 24, "Sn 5p": 20, "the rest": 7}, "shares_within_0.3_eV_of_the_conduction_band_bottom_percent": {"Ta 5d": 91, "Sn 5p": 4, "Ir 5d": 2, "the rest": 3}, "shares_of_the_highest_filled_state_percent": {"Ta 5d": 38, "Ir 5d": 38, "Sn 5p": 15, "the rest": 8}, "shares_of_the_lowest_empty_state_percent": {"Ta 5d": 98, "the rest": 2}}, "structure": {"cell": {"a": 6.194}, "sites": [["Ta", "4a", 0, 0, 0], ["Ir", "4c", 0.25, 0.25, 0.25], ["Sn", "4b", 0.5, 0.5, 0.5]], "relaxed_in": "r²SCAN", "starting_structure": "a calculated one from the Alexandria database"}, "ground_state": {"method": "r²SCAN", "program": "our DFT code", "energy_above_hull_meV_per_atom": 0, "magnetic_order": "none"}, "run_times": {"this_property": ["Our DFT code, r²SCAN single point with density of states (3 atoms, 7×7×7 k-mesh, 16×16×16 k-mesh for the density of states): 14 s on 4 vCPUs (AMD EPYC)."]}}